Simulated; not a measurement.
{"material": "Mo on Cd₂SeTe(001)", "family": "semiconductors under one contact", "design": {"semiconductor": "Cd2SeTe", "face": "(001)", "contact": "Mo"}, "name": "Mo on Cd₂SeTe(001)", "semiconductor": "Cd2SeTe", "semiconductor_face": "(001)", "contact": "Mo", "contact_structure": "bcc", "contact_space_group": "Im-3m", "spin": "none, so any magnetic order is left out", "terminating_element": null, "segregated_element": null, "method": "Periodic cells of alternating semiconductor and contact, each with two interfaces and its own orientation of the contact, which takes the strain. The learned potential PET-MAD chose each cell's endings and arrangement. Our DFT code then relaxed all but the semiconductor's middle in r²SCAN (PAW, 480 eV). A barrier joins r²SCAN's Fermi level to the bulk's HSE06 band edges through the electrostatic potential in that middle, with spin–orbit coupling in the valence edge. It and the interface energy are means of the cell's two interfaces. The interface energy is against the bulk semiconductor and the strained contact, whose strain energy is the learned potential's, at the chemical potentials given, which are in the middle of any range that is left free, and against the pure element for any added atoms. That with no reservoir has each cell at the potentials that favour it least, of those that the two crystals allow with the difference between the two mixed elements held as given. A relaxation has settled once its forces are under 0.12 eV/Å and the next step promises under 0.03 eV, or once they are under 0.35 eV/Å and two steps have gained under 0.03 eV.", "check_against_measurements": {"summary": "The calculated electron barriers were compared with 84 published values, for cleanly laid metals and a few silicides on 16 semiconductors, and their difference between two semiconductors under one contact was 0.42 eV off (root mean square), or 0.38 eV without two partly finished cases. Diamond, SiC, GaN and ZnO were then set aside, as their barriers had been 0.6 to 1.2 eV off in separate checks of changing the contact, and on the other eleven it was 0.30 eV off, against 0.58 eV for predicting none, with barriers that were 0.16 eV too low on average, and nearly 0.4 eV on ZnS, ZnTe and CdTe. The difference between two contacts on one III–V crystal was worse than predicting none, and so was that between two nitrides or other such compounds on Si or Ge. On Ge, counting a later comparison, six of the seven contacts that were calculated under 0.35 eV measure 0.49 to 0.60. The ordered alloys, InAs, GaSb, AlSb, AlP, BP, BAs, BeTe, CdSe, the polar faces of CdS, compound contacts on any of these but Si and Ge, hole barriers, interface energies and the effect of changing the face are unchecked.", "properties": {"electron barrier": {"bar": "missed, with an error in a change of 0.42 eV, against a bar of 0.40 and 1.50 for predicting no change, once two partly finished cases are counted", "least_change_taken_as_resolved": "0.45 eV"}}, "failed": {"a barrier's change between two contacts on one III–V crystal": "an error in a change of 0.22 eV, against a bar of 0.40 and 0.17 for predicting no change", "a barrier's change between two nitrides or other such compounds on Si or Ge": "an error in a change of 0.36 eV, against a bar of 0.40 and 0.26 for predicting no change"}}, "notes": ["every interface is clean and at 0 K; the search lets the outer 3 to 4 Å of each crystal mix, which for a reactive metal can take up most or all of the contact, as that may be only 11 Å thick", "the search is short and can miss the lowest arrangement, and the barriers have no image lowering or band bending", "the k-mesh is shifted to leave out the zone's centre, so states at a band's very edge aren't sampled; a negative barrier means that the Fermi level lies in the band, and its size is rough", "VASP supplied the band edges' small steps from the k-mesh to the true extrema, and the spin–orbit shift", "the two mixed elements' chemical potentials differ as the energies of formation of CdSe and CdTe do, or as nearly as the contact allows", "Cd₂SeTe is an ordered crystal, which stands for the alloy with equal parts", "a parent compound's calculated gap is 0.2 to 0.4 eV too narrow, so this crystal's is probably narrower than the real alloy's"], "caution": "Some of these results are doubtful; see the notes after them.", "electron_barrier_eV": 0.11, "hole_barrier_eV": 0.98, "hse06_band_gap_eV": 1.1, "interface_energy_J_per_m2": null, "interface_energy_with_no_reservoir_J_per_m2": null, "values_are": "means over the cells", "cells_without_a_result": 0, "barrier_standard_error_eV": 0.18, "barrier_standard_error_is": "from the difference between a cell's two interfaces", "chemical_potentials_against_the_elements_eV": {"Cd": -0.55, "Se": -0.95, "Te": -0.55, "Mo": 0.0}, "cells": [{"contact_face": "(100)", "contact_strains_percent": [1.0, 1.0], "area_angstrom2": 40.5, "formula": "Cd18Mo32Se12Te10", "electron_barrier_eV": -0.13, "hole_barrier_eV": 1.23, "interface_energy_J_per_m2": null, "rough_electron_barriers_at_the_semiconductors_upper_and_lower_faces_from_the_field_in_its_middle_eV": [-0.08, -0.18], "k_mesh": [4, 4, 1], "largest_force_eV_per_angstrom": 0.045, "relaxation_settled": true, "thickest_mixed_layer_angstrom": 0.0, "contact_atoms": 32, "contact_atoms_over_3.6_angstrom_from_the_semiconductors": 16, "structure_from_the_learned_potential": {"lattice_angstrom": [[4.5, 4.501, 0.0], [-4.5, 4.501, 0.0], [1.433, 2.613, 42.608]], "species": ["Mo", "Mo", "Mo", "Mo", "Mo", "Mo", "Mo", "Mo", "Mo", "Mo", "Mo", "Mo", "Se", "Se", "Se", "Cd", "Cd", "Te", "Te", "Cd", "Cd", "Se", "Se", "Cd", "Cd", "Te", "Te", "Cd", "Cd", "Se", "Se", "Cd", "Cd", "Te", "Te", "Cd", "Cd", "Se", "Se", "Cd", "Cd", "Te", "Te", "Cd", "Cd", "Se", "Se", "Cd", "Cd", "Te", "Te", "Se", "Mo", "Mo", "Mo", "Mo", "Mo", "Mo", "Mo", "Mo", "Mo", "Mo", "Mo", "Mo", "Mo", "Mo", "Mo", "Mo", "Mo", "Mo", "Mo", "Mo"], "cartesian_positions_angstrom": [[0.803, 2.232, -18.869], [0.84, 6.733, -18.863], [3.071, 4.5, -18.864], [-1.43, 4.466, -18.863], [-1.423, 6.736, -17.323], [-3.681, 4.488, -17.316], [0.816, 4.483, -17.316], [-1.442, 2.234, -17.266], [0.916, 2.238, -15.8], [-1.424, 4.561, -15.769], [3.074, 4.415, -15.768], [0.759, 6.736, -15.754], [0.822, 4.487, -14.389], [-3.685, 4.492, -14.392], [-1.463, 6.736, -14.308], [-1.404, 2.236, -13.823], [-2.166, 6.749, -11.604], [-0.302, 2.253, -11.07], [0.441, 6.752, -10.961], [-0.032, 4.554, -9.267], [-0.031, 8.955, -9.27], [2.232, 4.479, -7.821], [-2.269, 4.522, -7.821], [-2.25, 6.751, -6.324], [2.25, 6.751, -6.324], [0.0, 6.751, -4.631], [0.0, 2.25, -4.631], [0.0, 0.0, -2.94], [0.0, 4.501, -2.94], [2.25, 4.501, -1.47], [-2.25, 4.501, -1.47], [-2.25, 6.751, 0.0], [2.25, 6.751, 0.0], [0.0, 6.751, 1.693], [0.0, 2.25, 1.693], [0.0, 0.0, 3.384], [0.0, 4.501, 3.384], [2.25, 4.501, 4.854], [-2.25, 4.501, 4.854], [-2.25, 6.751, 6.324], [2.25, 6.751, 6.324], [0.01, 6.754, 8.035], [-0.01, 2.252, 8.034], [0.082, 4.506, 9.703], [4.429, 4.507, 9.707], [2.255, 4.243, 11.213], [-2.245, 4.683, 11.239], [2.239, 6.688, 11.778], [-2.25, 4.939, 13.929], [0.047, 7.103, 14.082], [-0.043, 2.607, 14.085], [2.253, 4.821, 14.678], [0.02, 4.843, 15.92], [-0.016, 0.335, 15.921], [-2.247, 2.569, 15.929], [2.25, 2.61, 15.947], [-2.244, 4.828, 17.426], [0.02, 2.588, 17.447], [-0.01, 7.091, 17.448], [2.254, 4.854, 17.464], [-0.007, 4.839, 19.026], [0.014, 0.34, 19.025], [2.254, 2.579, 19.028], [-2.248, 2.599, 19.025], [2.256, 4.842, 20.576], [0.007, 7.094, 20.578], [0.003, 2.592, 20.577], [-2.247, 4.844, 20.581], [0.005, 4.843, 22.188], [2.254, 2.593, 22.176], [-2.247, 2.592, 22.175], [0.002, 0.342, 22.188]]}, "structure_relaxed_in_r2scan": {"lattice_angstrom": [[4.5, 4.501, 0.0], [-4.5, 4.501, 0.0], [1.373, 2.6, 42.542]], "species": ["Mo", "Mo", "Mo", "Mo", "Mo", "Mo", "Mo", "Mo", "Mo", "Mo", "Mo", "Mo", "Se", "Se", "Se", "Cd", "Cd", "Te", "Te", "Cd", "Cd", "Se", "Se", "Cd", "Cd", "Te", "Te", "Cd", "Cd", "Se", "Se", "Cd", "Cd", "Te", "Te", "Cd", "Cd", "Se", "Se", "Cd", "Cd", "Te", "Te", "Cd", "Cd", "Se", "Se", "Cd", "Cd", "Te", "Te", "Se", "Mo", "Mo", "Mo", "Mo", "Mo", "Mo", "Mo", "Mo", "Mo", "Mo", "Mo", "Mo", "Mo", "Mo", "Mo", "Mo", "Mo", "Mo", "Mo", "Mo"], "cartesian_positions_angstrom": [[0.877, 2.24, -18.824], [0.879, 6.739, -18.823], [3.13, 4.488, -18.822], [-1.374, 4.491, -18.822], [-1.361, 6.738, -17.335], [-3.617, 4.483, -17.268], [0.884, 4.494, -17.27], [-1.372, 2.24, -17.287], [0.949, 2.238, -15.767], [-1.352, 4.539, -15.736], [3.14, 4.433, -15.734], [0.832, 6.736, -15.713], [0.879, 4.468, -14.268], [-3.623, 4.51, -14.277], [-1.391, 6.738, -14.363], [-1.356, 2.238, -13.895], [-2.214, 6.753, -11.692], [-0.33, 2.248, -11.047], [0.366, 6.752, -10.913], [-0.068, 4.534, -9.26], [-0.068, 8.968, -9.259], [2.2, 4.48, -7.789], [-2.3, 4.521, -7.788], [-2.25, 6.751, -6.324], [2.25, 6.751, -6.324], [0.0, 6.751, -4.631], [0.0, 2.25, -4.631], [0.0, 0.0, -2.94], [0.0, 4.501, -2.94], [2.25, 4.501, -1.47], [-2.25, 4.501, -1.47], [-2.25, 6.751, 0.0], [2.25, 6.751, 0.0], [0.0, 6.751, 1.693], [0.0, 2.25, 1.693], [0.0, 0.0, 3.384], [0.0, 4.501, 3.384], [2.25, 4.501, 4.854], [-2.25, 4.501, 4.854], [-2.25, 6.751, 6.324], [2.25, 6.751, 6.324], [0.009, 6.77, 8.015], [-0.009, 2.269, 8.015], [0.031, 4.528, 9.716], [4.473, 4.528, 9.716], [2.252, 4.233, 11.117], [-2.248, 4.662, 11.278], [2.251, 6.651, 11.834], [-2.247, 4.893, 14.045], [0.032, 7.104, 14.071], [-0.026, 2.604, 14.07], [2.257, 4.831, 14.609], [0.046, 4.84, 15.887], [-0.037, 0.339, 15.89], [-2.246, 2.562, 15.902], [2.254, 2.642, 15.913], [-2.244, 4.83, 17.441], [0.015, 2.59, 17.431], [-0.009, 7.089, 17.43], [2.252, 4.844, 17.457], [-0.004, 4.844, 18.99], [0.0, 0.343, 18.988], [2.249, 2.592, 18.994], [-2.252, 2.591, 18.985], [2.258, 4.837, 20.58], [0.008, 7.09, 20.569], [0.004, 2.587, 20.569], [-2.246, 4.84, 20.576], [0.003, 4.84, 22.12], [2.254, 2.59, 22.139], [-2.247, 2.592, 22.136], [0.003, 0.34, 22.116]]}}, {"contact_face": "(110)", "contact_strains_percent": [1.0, -4.8], "area_angstrom2": 81.0, "formula": "Cd36Mo72Se22Te20", "electron_barrier_eV": 0.35, "hole_barrier_eV": 0.75, "interface_energy_J_per_m2": null, "rough_electron_barriers_at_the_semiconductors_upper_and_lower_faces_from_the_field_in_its_middle_eV": [0.41, 0.29], "k_mesh": [4, 2, 1], "largest_force_eV_per_angstrom": 0.063, "relaxation_settled": true, "thickest_mixed_layer_angstrom": 0.0, "contact_atoms": 72, "contact_atoms_over_3.6_angstrom_from_the_semiconductors": 48, "structure_from_the_learned_potential": {"lattice_angstrom": [[4.5, 4.501, 0.0], [-9.0, 9.002, 0.0], [2.091, -6.028, 43.671]], "species": ["Mo", "Mo", "Mo", "Mo", "Mo", "Mo", "Mo", "Mo", "Mo", "Mo", "Mo", "Mo", "Mo", "Mo", "Mo", "Mo", "Mo", "Mo", "Mo", "Mo", "Mo", "Mo", "Mo", "Mo", "Se", "Se", "Se", "Se", "Se", "Cd", "Cd", "Cd", "Cd", "Te", "Te", "Te", "Te", "Cd", "Cd", "Cd", "Cd", "Se", "Se", "Se", "Se", "Cd", "Cd", "Cd", "Cd", "Te", "Te", "Te", "Te", "Cd", "Cd", "Cd", "Cd", "Se", "Se", "Se", "Se", "Cd", "Cd", "Cd", "Cd", "Te", "Te", "Te", "Te", "Cd", "Cd", "Cd", "Cd", "Se", "Se", "Se", "Se", "Cd", "Cd", "Cd", "Cd", "Te", "Te", "Te", "Te", "Cd", "Cd", "Cd", "Cd", "Se", "Se", "Se", "Cd", "Se", "Cd", "Cd", "Cd", "Te", "Te", "Te", "Te", "Se", "Mo", "Mo", "Mo", "Mo", "Mo", "Mo", "Mo", "Mo", "Mo", "Mo", "Mo", "Mo", "Mo", "Mo", "Mo", "Mo", "Mo", "Mo", "Mo", "Mo", "Mo", "Mo", "Mo", "Mo", "Mo", "Mo", "Mo", "Mo", "Mo", "Mo", "Mo", "Mo", "Mo", "Mo", "Mo", "Mo", "Mo", "Mo", "Mo", "Mo", "Mo", "Mo", "Mo", "Mo", "Mo", "Mo", "Mo", "Mo"], "cartesian_positions_angstrom": [[-2.931, 3.864, -18.421], [-0.691, 6.111, -18.407], [0.102, 0.827, -18.403], [-0.289, 3.485, -18.375], [-4.053, 11.74, -18.34], [1.962, 5.712, -18.362], [2.357, 3.092, -18.347], [-3.281, 6.46, -18.33], [-6.271, 9.481, -18.301], [-5.913, 6.848, -18.268], [-1.042, 8.729, -18.283], [-3.662, 9.094, -18.256], [1.144, 1.992, -16.192], [-1.805, 4.937, -16.179], [0.498, 7.188, -16.173], [-1.405, 2.339, -16.15], [3.507, 4.283, -16.116], [-2.623, 10.274, -16.096], [-4.748, 7.914, -16.093], [0.817, 4.607, -16.106], [-7.443, 8.38, -15.996], [-5.209, 10.613, -15.946], [-4.432, 5.297, -15.942], [-2.14, 7.565, -15.914], [-0.558, 5.949, -14.263], [-2.691, 3.592, -14.212], [2.137, 3.315, -14.213], [-5.825, 8.955, -14.032], [-1.609, 9.268, -13.984], [-0.11, 1.225, -13.684], [-3.712, 6.908, -13.485], [-3.555, 11.353, -13.472], [2.045, 6.853, -11.212], [-4.895, 11.304, -11.068], [0.208, 2.212, -11.028], [-4.78, 6.771, -10.968], [-0.568, 6.799, -10.819], [-4.396, 9.068, -9.435], [-4.326, 13.367, -9.31], [-4.537, 4.598, -9.236], [0.036, 4.622, -9.169], [-2.293, 9.025, -7.777], [-6.659, 9.009, -7.814], [2.32, 4.504, -7.842], [-2.263, 4.467, -7.801], [-2.25, 6.751, -6.324], [-2.25, 11.252, -6.324], [-6.75, 11.252, -6.324], [2.25, 6.751, -6.324], [0.0, 6.751, -4.631], [-4.5, 6.751, -4.631], [-4.5, 11.252, -4.631], [0.0, 2.25, -4.631], [0.0, 9.002, -2.94], [-4.5, 9.002, -2.94], [0.0, 0.0, -2.94], [0.0, 4.501, -2.94], [-2.25, 9.002, -1.47], [-6.75, 9.002, -1.47], [2.25, 4.501, -1.47], [-2.25, 4.501, -1.47], [-2.25, 6.751, 0.0], [-2.25, 11.252, 0.0], [-6.75, 11.252, 0.0], [2.25, 6.751, 0.0], [0.0, 6.751, 1.693], [-4.5, 6.751, 1.693], [-4.5, 11.252, 1.693], [0.0, 2.25, 1.693], [0.0, 9.002, 3.384], [-4.5, 9.002, 3.384], [0.0, 0.0, 3.384], [0.0, 4.501, 3.384], [-2.25, 9.002, 4.854], [-6.75, 9.002, 4.854], [2.25, 4.501, 4.854], [-2.25, 4.501, 4.854], [-2.25, 6.751, 6.324], [-2.25, 11.252, 6.324], [-6.75, 11.252, 6.324], [2.25, 6.751, 6.324], [0.006, 6.591, 8.008], [-4.512, 6.664, 7.993], [-4.476, 11.428, 8.021], [-0.017, 2.289, 8.057], [-4.307, 9.043, 9.438], [-4.422, 4.312, 9.666], [4.368, 4.673, 9.873], [-0.073, 4.453, 9.93], [-6.558, 9.299, 11.096], [-2.221, 8.828, 11.06], [2.217, 3.958, 11.194], [-6.611, 6.79, 11.245], [-2.372, 4.861, 11.186], [-2.573, 4.065, 13.602], [-6.115, 9.726, 13.703], [2.004, 4.094, 13.74], [-0.204, 6.219, 13.888], [-3.767, 11.873, 13.957], [-0.429, 1.965, 13.984], [-3.77, 7.514, 14.073], [-1.191, 9.465, 14.429], [0.294, 7.962, 16.072], [-1.921, 5.726, 16.094], [-5.364, 11.319, 16.159], [-7.584, 9.03, 16.177], [1.075, 2.687, 16.207], [3.287, 4.964, 16.242], [-1.602, 3.117, 16.243], [-2.662, 10.896, 16.245], [-4.987, 8.707, 16.27], [0.74, 5.282, 16.273], [-2.385, 8.31, 16.306], [-4.528, 6.117, 16.313], [-0.819, 6.818, 18.44], [-4.201, 12.453, 18.448], [-0.455, 4.201, 18.444], [1.797, 6.468, 18.454], [-0.066, 1.568, 18.465], [-3.078, 4.581, 18.478], [-3.834, 9.842, 18.478], [-6.082, 7.58, 18.479], [-6.47, 10.215, 18.485], [2.193, 3.806, 18.507], [-1.174, 9.43, 18.531], [-3.434, 7.183, 18.551], [-2.705, 10.951, 20.768], [-7.58, 9.077, 20.76], [0.317, 7.934, 20.778], [-4.569, 6.067, 20.768], [-4.958, 8.704, 20.769], [-5.327, 11.324, 20.769], [3.294, 4.953, 20.763], [-1.574, 3.072, 20.764], [-1.931, 5.68, 20.778], [-2.314, 8.313, 20.759], [1.041, 2.707, 20.768], [0.672, 5.328, 20.761], [-6.07, 7.569, 23.019], [-6.461, 10.207, 23.044], [-3.061, 4.56, 23.059], [-3.445, 7.197, 23.029], [-3.821, 9.819, 23.015], [-4.205, 12.453, 23.032], [-0.091, 1.586, 23.047], [-0.443, 4.189, 23.076], [-0.808, 6.804, 23.051], [-1.19, 9.439, 23.045], [2.157, 3.84, 23.046], [1.8, 6.447, 23.072]]}, "structure_relaxed_in_r2scan": {"lattice_angstrom": [[4.5, 4.501, 0.0], [-9.0, 9.002, 0.0], [2.101, -6.047, 43.662]], "species": ["Mo", "Mo", "Mo", "Mo", "Mo", "Mo", "Mo", "Mo", "Mo", "Mo", "Mo", "Mo", "Mo", "Mo", "Mo", "Mo", "Mo", "Mo", "Mo", "Mo", "Mo", "Mo", "Mo", "Mo", "Se", "Se", "Se", "Se", "Se", "Cd", "Cd", "Cd", "Cd", "Te", "Te", "Te", "Te", "Cd", "Cd", "Cd", "Cd", "Se", "Se", "Se", "Se", "Cd", "Cd", "Cd", "Cd", "Te", "Te", "Te", "Te", "Cd", "Cd", "Cd", "Cd", "Se", "Se", "Se", "Se", "Cd", "Cd", "Cd", "Cd", "Te", "Te", "Te", "Te", "Cd", "Cd", "Cd", "Cd", "Se", "Se", "Se", "Se", "Cd", "Cd", "Cd", "Cd", "Te", "Te", "Te", "Te", "Cd", "Cd", "Cd", "Cd", "Se", "Se", "Se", "Cd", "Se", "Cd", "Cd", "Cd", "Te", "Te", "Te", "Te", "Se", "Mo", "Mo", "Mo", "Mo", "Mo", "Mo", "Mo", "Mo", "Mo", "Mo", "Mo", "Mo", "Mo", "Mo", "Mo", "Mo", "Mo", "Mo", "Mo", "Mo", "Mo", "Mo", "Mo", "Mo", "Mo", "Mo", "Mo", "Mo", "Mo", "Mo", "Mo", "Mo", "Mo", "Mo", "Mo", "Mo", "Mo", "Mo", "Mo", "Mo", "Mo", "Mo", "Mo", "Mo", "Mo", "Mo", "Mo", "Mo"], "cartesian_positions_angstrom": [[-2.928, 3.866, -18.416], [-0.691, 6.13, -18.399], [0.095, 0.85, -18.398], [-0.297, 3.492, -18.348], [-4.063, 11.767, -18.342], [1.954, 5.737, -18.336], [2.342, 3.108, -18.363], [-3.283, 6.47, -18.328], [-6.288, 9.495, -18.303], [-5.925, 6.867, -18.264], [-1.039, 8.741, -18.264], [-3.674, 9.116, -18.25], [1.151, 2.043, -16.186], [-1.825, 4.938, -16.192], [0.506, 7.202, -16.182], [-1.399, 2.34, -16.097], [3.486, 4.291, -16.1], [-2.632, 10.298, -16.08], [-4.746, 7.935, -16.082], [0.814, 4.623, -16.088], [-7.427, 8.393, -15.971], [-5.2, 10.604, -15.94], [-4.464, 5.317, -15.946], [-2.147, 7.588, -15.906], [-0.584, 5.976, -14.27], [-2.684, 3.599, -14.192], [2.128, 3.33, -14.17], [-5.8, 8.982, -14.005], [-1.624, 9.287, -13.979], [0.007, 1.083, -13.689], [-3.716, 6.889, -13.466], [-3.601, 11.407, -13.459], [2.041, 6.833, -11.281], [-4.9, 11.297, -11.019], [0.205, 2.209, -11.072], [-4.832, 6.756, -10.957], [-0.563, 6.765, -10.802], [-4.367, 9.046, -9.422], [-4.299, 13.4, -9.314], [-4.52, 4.577, -9.235], [0.065, 4.629, -9.121], [-2.265, 9.019, -7.761], [-6.641, 9.011, -7.8], [2.351, 4.502, -7.822], [-2.25, 4.463, -7.791], [-2.25, 6.751, -6.324], [-2.25, 11.252, -6.324], [-6.75, 11.252, -6.324], [2.25, 6.751, -6.324], [0.0, 6.751, -4.631], [-4.5, 6.751, -4.631], [-4.5, 11.252, -4.631], [0.0, 2.25, -4.631], [0.0, 9.002, -2.94], [-4.5, 9.002, -2.94], [0.0, 0.0, -2.94], [0.0, 4.501, -2.94], [-2.25, 9.002, -1.47], [-6.75, 9.002, -1.47], [2.25, 4.501, -1.47], [-2.25, 4.501, -1.47], [-2.25, 6.751, 0.0], [-2.25, 11.252, 0.0], [-6.75, 11.252, 0.0], [2.25, 6.751, 0.0], [0.0, 6.751, 1.693], [-4.5, 6.751, 1.693], [-4.5, 11.252, 1.693], [0.0, 2.25, 1.693], [0.0, 9.002, 3.384], [-4.5, 9.002, 3.384], [0.0, 0.0, 3.384], [0.0, 4.501, 3.384], [-2.25, 9.002, 4.854], [-6.75, 9.002, 4.854], [2.25, 4.501, 4.854], [-2.25, 4.501, 4.854], [-2.25, 6.751, 6.324], [-2.25, 11.252, 6.324], [-6.75, 11.252, 6.324], [2.25, 6.751, 6.324], [0.007, 6.587, 8.007], [-4.515, 6.685, 7.991], [-4.478, 11.423, 8.019], [-0.019, 2.3, 8.052], [-4.312, 9.054, 9.463], [-4.439, 4.321, 9.643], [4.363, 4.673, 9.86], [-0.087, 4.454, 9.952], [-6.566, 9.309, 11.101], [-2.217, 8.832, 11.061], [2.211, 3.969, 11.199], [-6.606, 6.798, 11.268], [-2.398, 4.896, 11.176], [-2.612, 4.094, 13.607], [-6.213, 9.852, 13.717], [2.016, 4.055, 13.771], [-0.207, 6.215, 13.882], [-3.799, 11.916, 13.932], [-0.455, 1.969, 13.941], [-3.79, 7.53, 14.075], [-1.188, 9.48, 14.424], [0.302, 7.943, 16.098], [-1.898, 5.707, 16.102], [-5.334, 11.33, 16.162], [-7.567, 9.007, 16.19], [1.063, 2.665, 16.192], [3.304, 5.005, 16.239], [-1.602, 3.108, 16.224], [-2.666, 10.911, 16.243], [-4.996, 8.732, 16.243], [0.735, 5.266, 16.256], [-2.382, 8.32, 16.309], [-4.518, 6.104, 16.311], [-0.82, 6.816, 18.426], [-4.21, 12.453, 18.475], [-0.447, 4.198, 18.445], [1.806, 6.449, 18.457], [-0.074, 1.569, 18.482], [-3.076, 4.585, 18.472], [-3.83, 9.833, 18.47], [-6.074, 7.578, 18.466], [-6.474, 10.211, 18.5], [2.19, 3.798, 18.514], [-1.174, 9.425, 18.538], [-3.438, 7.194, 18.546], [-2.696, 10.95, 20.767], [-7.578, 9.081, 20.753], [0.327, 7.937, 20.782], [-4.561, 6.071, 20.767], [-4.956, 8.703, 20.784], [-5.326, 11.322, 20.766], [3.3, 4.952, 20.773], [-1.573, 3.069, 20.748], [-1.927, 5.681, 20.795], [-2.31, 8.311, 20.743], [1.05, 2.706, 20.778], [0.674, 5.322, 20.739], [-6.068, 7.571, 23.017], [-6.457, 10.206, 23.055], [-3.052, 4.558, 23.051], [-3.439, 7.197, 23.036], [-3.813, 9.814, 22.994], [-4.193, 12.44, 23.033], [-0.095, 1.585, 23.038], [-0.436, 4.19, 23.086], [-0.808, 6.802, 23.029], [-1.185, 9.435, 23.043], [2.156, 3.837, 23.024], [1.807, 6.445, 23.074]]}}, {"contact_face": "(110)", "contact_strains_percent": [1.0, -4.8], "area_angstrom2": 81.0, "formula": "Cd32Mo72Se22Te17", "electron_barrier_eV": 0.12, "hole_barrier_eV": 0.98, "interface_energy_J_per_m2": null, "rough_electron_barriers_at_the_semiconductors_upper_and_lower_faces_from_the_field_in_its_middle_eV": [-0.43, 0.66], "depth_of_the_deepest_atom_whose_bonding_differs_from_the_bulks_angstrom": 4.7, "k_mesh": [4, 4, 1], "largest_force_eV_per_angstrom": 0.048, "relaxation_settled": true, "thickest_mixed_layer_angstrom": 0.0, "contact_atoms": 72, "contact_atoms_over_3.6_angstrom_from_the_semiconductors": 48, "structure_from_the_learned_potential": {"lattice_angstrom": [[9.0, 0.0, 0.0], [0.0, 9.002, 0.0], [-3.408, 1.476, 40.968]], "species": ["Mo", "Mo", "Mo", "Mo", "Mo", "Mo", "Mo", "Mo", "Mo", "Mo", "Mo", "Mo", "Mo", "Mo", "Mo", "Mo", "Mo", "Mo", "Mo", "Mo", "Mo", "Mo", "Mo", "Mo", "Se", "Se", "Se", "Se", "Se", "Cd", "Cd", "Cd", "Cd", "Te", "Te", "Te", "Te", "Cd", "Cd", "Cd", "Cd", "Se", "Se", "Se", "Se", "Cd", "Cd", "Cd", "Cd", "Te", "Te", "Te", "Te", "Cd", "Cd", "Cd", "Cd", "Se", "Se", "Se", "Se", "Cd", "Cd", "Cd", "Cd", "Te", "Te", "Te", "Te", "Cd", "Cd", "Cd", "Cd", "Se", "Se", "Se", "Se", "Cd", "Cd", "Cd", "Cd", "Te", "Te", "Te", "Te", "Cd", "Cd", "Cd", "Cd", "Te", "Se", "Se", "Se", "Se", "Se", "Mo", "Mo", "Mo", "Mo", "Mo", "Mo", "Mo", "Mo", "Mo", "Mo", "Mo", "Mo", "Mo", "Mo", "Mo", "Mo", "Mo", "Mo", "Mo", "Mo", "Mo", "Mo", "Mo", "Mo", "Mo", "Mo", "Mo", "Mo", "Mo", "Mo", "Mo", "Mo", "Mo", "Mo", "Mo", "Mo", "Mo", "Mo", "Mo", "Mo", "Mo", "Mo", "Mo", "Mo", "Mo", "Mo", "Mo", "Mo"], "cartesian_positions_angstrom": [[7.371, 3.052, -18.351], [2.814, 6.066, -18.316], [5.086, 4.574, -18.303], [7.335, 6.069, -18.287], [2.803, 0.077, -18.288], [5.072, 1.564, -18.294], [0.558, 7.592, -18.29], [7.324, 0.059, -18.281], [0.593, 1.564, -18.286], [5.087, 7.572, -18.27], [2.834, 3.079, -18.263], [0.598, 4.571, -18.274], [5.209, 3.066, -16.183], [5.02, 6.079, -16.118], [0.598, 6.101, -16.112], [5.042, 0.067, -16.102], [7.326, 4.546, -16.093], [2.829, 7.579, -16.071], [7.366, 1.536, -16.063], [0.531, 3.07, -16.045], [0.588, 0.074, -16.023], [2.813, 1.621, -15.962], [2.856, 4.591, -15.926], [7.376, 7.543, -15.874], [3.866, 3.103, -14.112], [1.055, 4.699, -14.079], [6.529, 5.766, -14.071], [6.442, 0.182, -14.032], [2.233, 0.045, -14.01], [8.007, 2.58, -13.512], [3.812, 6.411, -13.494], [8.963, 7.418, -13.415], [2.669, 2.043, -11.661], [0.069, 2.311, -10.946], [8.124, 6.88, -10.87], [5.212, 2.136, -10.831], [3.515, 6.626, -10.801], [4.614, 8.797, -9.36], [4.619, 4.488, -9.334], [0.119, 4.744, -9.348], [0.035, 8.91, -9.226], [6.76, 8.99, -7.741], [6.832, 4.517, -7.802], [2.29, 0.016, -7.825], [2.287, 4.483, -7.811], [6.75, 6.751, -6.324], [6.75, 2.25, -6.324], [2.25, 6.751, -6.324], [2.25, 2.25, -6.324], [0.0, 6.751, -4.631], [0.0, 2.25, -4.631], [4.5, 6.751, -4.631], [4.5, 2.25, -4.631], [0.0, 0.0, -2.94], [0.0, 4.501, -2.94], [4.5, 0.0, -2.94], [4.5, 4.501, -2.94], [6.75, 9.002, -1.47], [6.75, 4.501, -1.47], [2.25, 0.0, -1.47], [2.25, 4.501, -1.47], [6.75, 6.751, 0.0], [6.75, 2.25, 0.0], [2.25, 6.751, 0.0], [2.25, 2.25, 0.0], [0.0, 6.751, 1.693], [0.0, 2.25, 1.693], [4.5, 6.751, 1.693], [4.5, 2.25, 1.693], [0.0, 0.0, 3.384], [0.0, 4.501, 3.384], [4.5, 0.0, 3.384], [4.5, 4.501, 3.384], [6.75, 9.002, 4.854], [6.75, 4.501, 4.854], [2.25, 0.0, 4.854], [2.25, 4.501, 4.854], [6.75, 6.751, 6.324], [6.75, 2.25, 6.324], [2.25, 6.751, 6.324], [2.25, 2.25, 6.324], [-0.018, 7.096, 7.992], [0.014, 2.524, 8.005], [4.488, 6.109, 7.927], [4.543, 2.161, 8.23], [4.608, 8.551, 9.035], [9.079, 0.375, 9.739], [-0.02, 4.835, 9.58], [4.721, 2.947, 10.972], [2.296, 4.691, 11.349], [7.085, 4.734, 11.536], [7.185, 1.286, 11.569], [2.275, 1.388, 11.61], [5.155, 7.614, 11.638], [0.707, 7.564, 11.719], [6.21, 3.038, 13.405], [1.678, 3.035, 13.508], [6.131, 6.055, 13.501], [6.133, 0.042, 13.528], [1.651, 6.046, 13.611], [1.646, 0.017, 13.615], [3.94, 1.533, 13.627], [3.946, 4.539, 13.628], [8.488, 4.539, 13.652], [8.489, 1.544, 13.697], [3.827, 7.54, 13.732], [8.315, 7.54, 13.757], [3.945, 3.04, 15.772], [8.434, 3.047, 15.815], [6.188, 4.534, 15.81], [3.926, 6.033, 15.85], [8.396, 6.035, 15.853], [3.92, 0.049, 15.856], [6.187, 1.549, 15.835], [8.403, 0.047, 15.871], [1.691, 4.543, 15.871], [1.694, 1.543, 15.889], [6.125, 7.541, 15.884], [1.636, 7.539, 15.926], [6.169, 6.042, 18.121], [1.67, 6.042, 18.124], [8.407, 7.544, 18.155], [6.17, 0.046, 18.127], [3.916, 7.544, 18.147], [1.666, 0.045, 18.134], [8.418, 1.547, 18.142], [6.17, 3.044, 18.09], [3.934, 1.544, 18.134], [1.684, 3.042, 18.105], [8.422, 4.541, 18.129], [3.935, 4.54, 18.124], [6.162, 7.547, 20.39], [1.673, 7.548, 20.401], [8.42, 0.046, 20.418], [6.169, 1.546, 20.409], [3.917, 0.046, 20.394], [1.667, 1.545, 20.395], [8.423, 3.048, 20.384], [6.187, 4.542, 20.384], [3.924, 3.042, 20.395], [1.669, 4.542, 20.388], [8.419, 6.043, 20.409], [3.93, 6.045, 20.398]]}, "structure_relaxed_in_r2scan": {"lattice_angstrom": [[9.0, 0.0, 0.0], [0.0, 9.002, 0.0], [-3.433, 1.486, 40.943]], "species": ["Mo", "Mo", "Mo", "Mo", "Mo", "Mo", "Mo", "Mo", "Mo", "Mo", "Mo", "Mo", "Mo", "Mo", "Mo", "Mo", "Mo", "Mo", "Mo", "Mo", "Mo", "Mo", "Mo", "Mo", "Se", "Se", "Se", "Se", "Se", "Cd", "Cd", "Cd", "Cd", "Te", "Te", "Te", "Te", "Cd", "Cd", "Cd", "Cd", "Se", "Se", "Se", "Se", "Cd", "Cd", "Cd", "Cd", "Te", "Te", "Te", "Te", "Cd", "Cd", "Cd", "Cd", "Se", "Se", "Se", "Se", "Cd", "Cd", "Cd", "Cd", "Te", "Te", "Te", "Te", "Cd", "Cd", "Cd", "Cd", "Se", "Se", "Se", "Se", "Cd", "Cd", "Cd", "Cd", "Te", "Te", "Te", "Te", "Cd", "Cd", "Cd", "Cd", "Te", "Se", "Se", "Se", "Se", "Se", "Mo", "Mo", "Mo", "Mo", "Mo", "Mo", "Mo", "Mo", "Mo", "Mo", "Mo", "Mo", "Mo", "Mo", "Mo", "Mo", "Mo", "Mo", "Mo", "Mo", "Mo", "Mo", "Mo", "Mo", "Mo", "Mo", "Mo", "Mo", "Mo", "Mo", "Mo", "Mo", "Mo", "Mo", "Mo", "Mo", "Mo", "Mo", "Mo", "Mo", "Mo", "Mo", "Mo", "Mo", "Mo", "Mo", "Mo", "Mo"], "cartesian_positions_angstrom": [[7.396, 3.044, -18.364], [2.823, 6.054, -18.32], [5.093, 4.566, -18.305], [7.361, 6.054, -18.289], [2.826, 0.054, -18.3], [5.078, 1.556, -18.299], [0.574, 7.583, -18.305], [7.348, 0.046, -18.289], [0.618, 1.564, -18.296], [5.096, 7.56, -18.282], [2.838, 3.065, -18.261], [0.609, 4.565, -18.304], [5.226, 3.037, -16.176], [5.013, 6.069, -16.094], [0.6, 6.094, -16.117], [5.062, 0.046, -16.127], [7.312, 4.542, -16.127], [2.852, 7.585, -16.07], [7.381, 1.507, -16.087], [0.526, 3.097, -16.058], [0.613, 0.072, -16.047], [2.839, 1.576, -15.996], [2.858, 4.563, -15.978], [7.337, 7.521, -15.914], [3.853, 3.068, -14.131], [1.102, 4.708, -14.052], [6.533, 5.744, -14.06], [6.508, 0.209, -14.034], [2.222, 0.042, -13.978], [8.016, 2.652, -13.549], [3.81, 6.458, -13.483], [8.976, 7.4, -13.419], [2.623, 2.068, -11.641], [0.009, 2.3, -10.932], [8.11, 6.868, -10.854], [5.179, 2.158, -10.82], [3.507, 6.637, -10.775], [4.612, 8.82, -9.347], [4.609, 4.491, -9.305], [0.115, 4.738, -9.334], [0.037, 8.885, -9.206], [6.759, 8.99, -7.727], [6.827, 4.518, -7.781], [2.29, 0.015, -7.808], [2.282, 4.485, -7.79], [6.75, 6.751, -6.324], [6.75, 2.25, -6.324], [2.25, 6.751, -6.324], [2.25, 2.25, -6.324], [0.0, 6.751, -4.631], [0.0, 2.25, -4.631], [4.5, 6.751, -4.631], [4.5, 2.25, -4.631], [0.0, 0.0, -2.94], [0.0, 4.501, -2.94], [4.5, 0.0, -2.94], [4.5, 4.501, -2.94], [6.75, 9.002, -1.47], [6.75, 4.501, -1.47], [2.25, 0.0, -1.47], [2.25, 4.501, -1.47], [6.75, 6.751, 0.0], [6.75, 2.25, 0.0], [2.25, 6.751, 0.0], [2.25, 2.25, 0.0], [0.0, 6.751, 1.693], [0.0, 2.25, 1.693], [4.5, 6.751, 1.693], [4.5, 2.25, 1.693], [0.0, 0.0, 3.384], [0.0, 4.501, 3.384], [4.5, 0.0, 3.384], [4.5, 4.501, 3.384], [6.75, 9.002, 4.854], [6.75, 4.501, 4.854], [2.25, 0.0, 4.854], [2.25, 4.501, 4.854], [6.75, 6.751, 6.324], [6.75, 2.25, 6.324], [2.25, 6.751, 6.324], [2.25, 2.25, 6.324], [-0.018, 7.038, 7.993], [0.02, 2.496, 8.012], [4.49, 6.159, 7.932], [4.542, 2.19, 8.192], [4.616, 8.594, 9.099], [9.026, 0.318, 9.734], [0.007, 4.791, 9.638], [4.773, 2.981, 10.988], [2.368, 4.731, 11.345], [7.102, 4.766, 11.56], [7.187, 1.288, 11.545], [2.348, 1.396, 11.616], [5.138, 7.617, 11.66], [0.724, 7.587, 11.74], [6.228, 3.053, 13.479], [1.69, 3.047, 13.524], [6.135, 6.066, 13.546], [6.151, 0.067, 13.537], [1.649, 6.048, 13.639], [1.643, 0.05, 13.63], [3.97, 1.542, 13.648], [3.966, 4.537, 13.669], [8.497, 4.527, 13.691], [8.49, 1.556, 13.708], [3.809, 7.542, 13.762], [8.285, 7.539, 13.764], [3.939, 3.04, 15.795], [8.449, 3.046, 15.834], [6.184, 4.536, 15.833], [3.906, 6.038, 15.866], [8.387, 6.037, 15.871], [3.906, 0.048, 15.87], [6.179, 1.553, 15.855], [8.392, 0.047, 15.874], [1.676, 4.546, 15.889], [1.681, 1.546, 15.901], [6.106, 7.544, 15.894], [1.626, 7.542, 15.928], [6.161, 6.044, 18.114], [1.661, 6.042, 18.129], [8.396, 7.547, 18.139], [6.162, 0.047, 18.113], [3.9, 7.542, 18.132], [1.648, 0.045, 18.12], [8.41, 1.546, 18.143], [6.164, 3.046, 18.102], [3.925, 1.544, 18.14], [1.68, 3.046, 18.113], [8.417, 4.538, 18.128], [3.921, 4.539, 18.129], [6.149, 7.548, 20.379], [1.668, 7.548, 20.383], [8.41, 0.047, 20.401], [6.163, 1.548, 20.398], [3.907, 0.04, 20.368], [1.668, 1.541, 20.384], [8.42, 3.052, 20.375], [6.182, 4.543, 20.376], [3.923, 3.041, 20.39], [1.659, 4.543, 20.387], [8.404, 6.054, 20.39], [3.914, 6.039, 20.384]]}}], "notes_on_the_results": {"why_null": "Values of interface_energy_J_per_m2 and interface_energy_with_no_reservoir_J_per_m2 that aren't known to be sound are left out.", "notes": ["in cells 1, 2 and 3 the two interfaces together are rich in the semiconductor's anions, as the search could choose among a face's endings and add atoms; a real contact with fewer to draw on could have another barrier", "at electron barriers under 0.14 eV the Fermi level is inside r²SCAN's own conduction band, whose electrons may hold the barrier up", "the search could add or remove atoms at the chemical potentials given, as if from a reservoir", "along (001) this ordered alloy is a stack of pure planes, and the search tried only three of each face's four endings, so which parent compound's layer meets the contact, and a surplus of up to a plane, may come from that limit or from only a slight preference"]}, "run_times": ["structure search with the learned potential PET-MAD, 3 runs (72 to 150 atoms): 270 to 723 s each on 16 vCPUs (AMD EPYC, Intel Xeon).", "r²SCAN relaxation in our DFT code, 3 runs (72 to 150 atoms): 81 to 538 s each on 16 vCPUs (AMD EPYC, Intel Xeon).", "r²SCAN single point in our DFT code (72 atoms): 310 s on 16 vCPUs (Intel Xeon).", "r²SCAN single point in our DFT code, 2 runs (143 to 150 atoms): 101 to 196 s each on 60 vCPUs (AMD EPYC)."]}